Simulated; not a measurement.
{"formula": "Y2NS", "space_group": "R-3m", "property": "orbital make-up of the electronic states", "method": {"name": "r²SCAN, with Löwdin's projections of the states", "program": "our DFT code", "known_error": "In our tests on 61 crystals, our DFT code and VASP agreed within 0.05 eV on a centre and 1 point on a share nine times in ten, but another choice of orbitals often changes a share by 10 to 60% of itself, and typically moves a centre by 0.1 eV, or by 0.3 for an early metal's d and 0.7 for a metal's p."}, "notes": ["Our DFT code projects the states on free atoms' orbitals, made orthogonal by Löwdin's method, and our own script averages over energy, so counts and shares are approximate.", "A shell's centre is the mean energy of the middle 80% of its filled states, over all its element's atoms, and its marks are the means around their 10% and 90% points. Its count includes its share of the bonds, so a formally empty shell has one too.", "What a shell has below the lowest energy that is counted, as in the 2s bands of N, O and F, is left out, so its count can be short.", "Energies are from the Fermi level, and states are counted down to −12 eV. A shell may have gaps between its marks, so its centre is a mean and needn't be a level. Weight in a distant band can pull a mark far out, and the centre too.", "Densities of states are of both spins, and are converged to about 5%, except beside narrow peaks and in dips. Those at the Fermi level are averaged over about 0.1 eV, so beside a steep edge they take in its tail.", "The rest of the states lies in shells that aren't named, such as most elements' outer s, or in no orbital, as between the atoms. Most metals' empty p shells aren't projected on, so their neighbours' counts and shares take in part of that weight.", "The d shell of Y is wide enough to take in part of the neighbours' states, so its weight in the filled states and at the Fermi level can be too high."], "values": {"filled_shells": {"Y 4d": {"electrons_per_atom": 1.7, "centre_eV": -3.62, "lower_mark_eV": -5.9, "upper_mark_eV": -0.4}, "N 2p": {"electrons_per_atom": 4.2, "centre_eV": -3.86, "lower_mark_eV": -4.7, "upper_mark_eV": -3.4}, "S 3p": {"electrons_per_atom": 4.7, "centre_eV": -5.03, "lower_mark_eV": -6.2, "upper_mark_eV": -3.6}}, "states_at_the_fermi_level_per_eV_per_atom": 0.31, "mean_states_per_eV_per_atom_in_ranges_from_the_fermi_level": {"−1.5 to 0 eV": 0.17, "−0.3 to 0 eV": 0.3, "0 to 0.3 eV": 0.3, "0 to 1.5 eV": 0.31}, "shares_at_the_fermi_level_percent": {"Y 4d": 85, "S 3p": 6, "N 2p": 5, "the rest": 4}, "states_at_the_fermi_level_per_eV_per_atom_of_its_element": {"Y 4d": 0.52, "N 2p": 0.065, "S 3p": 0.07}}, "structure": {"cell": {"a": 3.626, "c": 18.68}, "sites": [["Y", "6c", 0, 0, 0.2636], ["N", "3a", 0, 0, 0], ["S", "3b", 0, 0, 0.5]], "relaxed_in": "r²SCAN", "starting_structure": "a calculated one from the Alexandria database"}, "ground_state": {"method": "r²SCAN", "program": "our DFT code", "energy_above_hull_meV_per_atom": 9, "magnetic_order": "none"}, "notes_on_the_results": {"notes": ["Within 1.5 eV of the Fermi level the density of states, per eV and atom and averaged over about 0.1 eV, is highest (0.60) at the upper end of that range. Within 1.5 eV of the Fermi level it is lowest (0.032) at the lower end of that range."]}, "run_times": {"this_property": ["Our DFT code, r²SCAN single point with density of states (4 atoms, 11×11×11 k-mesh, 21×21×21 k-mesh for the density of states): 9 s on 16 vCPUs (AMD EPYC)."]}}